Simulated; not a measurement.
{"subject": "A step of wet etching: the Si–O bond of Si(C(CH₃)₃)(CH₃)₂–OSiH₃, attacked in water by HF₂⁻, with 3 further water molecules", "context": "The cluster is a free molecule that stands for one site of a silylated oxide or low-k film, with no lattice to hold it. The etchant is met in buffered and dilute HF. Clusters and etchants are crossed systematically, so this needn't be a workable etch, and one step's rate isn't a film's etch rate.", "cluster_smiles": "CC(C)(C)[Si:1](C)(C)[O:2][SiH3]", "etchant_smiles": "[F-:3].F", "numbered_atoms": "1 is the centre, 2 leaves it, and 3 or an atom like it attacks. Protons on N, O, S and halogens are free to move, so the names are of the starting forms.", "total_charge": -1, "method": {"search": "A learned potential (OrbMol-v2), with a correction for the solvent that we fitted to DFT, searched at random for the complexes, intermediates and saddles, with protons passing directly or by way of the other molecules. It kept only paths on which the named etchant breaks the named bond, though a water may bind the centre too, and which leave the cluster's other bonds whole. So an attack by another of the molecules, on another bond or on a capping group may be faster. Most of that search ran on a quicker network that we taught to copy the potential, which then refined the lowest. All structures are closed shells, so no path by way of radicals, or of the solid's own electrons and holes, was searched.", "structures_and_vibrations": "B3LYP-D4 in PySCF, in a C-PCM continuum of water with SMD's radii (but at least 2 Å for metals), then converged the lowest candidates, followed each saddle downhill to both its ends by relaxations in short steps, and gave the vibrations, by differences of its forces. Its basis is def2-SVP on H to F, and def2-TZVP on heavier atoms without the main groups' f functions, with diffuse functions on N, chalcogens and halogens. Every structure, vibration and energy here is from DFT or beyond. ", "energies": "Final energies are single points by PySCF, in the def2-TZVPD basis with density fitting, in SMD's continuum of water at 25 °C, with SMD18's radii for Br and I and at least 2 Å for each metal. Elements past Kr have def2's scalar-relativistic core potentials, and there is no other relativity, no spin–orbit coupling and no counterpoise correction. The second continuum is C-PCM, with 1.2 times the van der Waals radii (1.32 Å for H, and at least 2.4 Å for metals) and no surface tensions. The values in a vacuum are on the same structures. There most ions with two or more negative charges don't bind their last electrons, which only the basis holds in. CCSD(T) is a composite estimate of its basis limit in a vacuum, with ωB97M-V's solvation energy added: Hartree–Fock in quadruple zeta, MP2's correlation extrapolated from triple and quadruple zeta (both by PySCF), and Psi4's DLPNO-CCSD(T) less its local MP2 in triple zeta, with its normal cut-offs, but for a tight one on pairs and looser ones on triples. The bases are jun-cc-pV(n+d)Z for H, B to F and Al to Cl, cc-pwCVnZ for the d block, and aug-cc-pwCVnZ less its highest diffuse shell for the heavier p block, with core potentials from Cu on. The d block's outer cores and the heavier p block's d shells are correlated, and other cores are frozen. On 14 small reactions of ours, the local approximation was 0.014 eV (0.6% of their mean size) from canonical CCSD(T) on average, and at most 0.04 eV (3%), and bound every complex a little too weakly.", "charges_and_bond_orders": "Charges, Wiberg's bond orders (both in intrinsic atomic orbitals) and frontier levels are ωB97M-V's in SMD. Atoms are numbered by their lines in that point's own structure, and angles are in degrees.", "free_energies": "A free energy adds to each method's energy the zero-point and thermal terms of a rigid rotor and harmonic oscillator, with Grimme's free-rotor entropy for soft modes, at 1 mol/L. Each state is the lowest arrangement that was found for it, with no symmetry number or entropy of conformers, so values are for one bond. Changes of conformer and of hydrogen bonds, the moves of protons away from an intermediate's centre or within the reactants' and products' complexes, and a metal's uptake of water are all taken to be fast.", "barriers_and_rates": "The barrier is the largest rise in free energy along the path, from the separate reactants, their complex, or any intermediate that is reached before that rise's top. B3LYP-D4, with estimated thermal terms, judges which minima off the path are so reached. But where such a minimum seemed deep enough to raise the barrier, and its way in lay within about 30 kJ/mol of that top, ωB97M-V at 25 °C settles it for all methods. Every method's barrier is along the path that is lowest by ωB97M-V, which needn't be its own lowest. Rates are Eyring's, with no tunnelling or recrossing. The continuum is that of pure water at 25 °C at every temperature, which is a rough stand-in for a hot or concentrated bath, and its own entropy is counted in the energy. Bringing molecules together costs a gas's entropy here, so a barrier from the separate reactants probably grows too fast with temperature, by roughly 15 kJ/mol in 100 K, and these rates give no reliable activation energy."}, "known_errors": "These calculations missed their check against measurements, in every method. On 31 measured rates of molecules in water, ωB97M-V's barriers are 13 kJ/mol (17%) off on average, which is over a hundredfold in rate. It orders 49 of 53 clearly different pairs of molecules' rates rightly, but its differences are about as far off as the measured ones are large. Against 19 etch rates of Si, Ge and their compounds, each taken as one site's barrier, it's 27 kJ/mol (30%) off, and orders only 16 of 21 clear pairs rightly, so it doesn't predict selectivities. Its 22 activation energies are 30 kJ/mol (51%) too low on average. No molecule tested an oxidation, fluoride's attack on Si, or any bond of Si or Ge but Si–O, and nothing tested HfO₂, ZrO₂, a low-k film or any III–V compound but AlN. For Si–O bonds, ωB97M-V's barriers are 13 kJ/mol (19%) too high on average for four methylsiloxanes with H₃O⁺ and OH⁻, but 30 (30%) too low against six etch rates of silica. In our own tests, three new searches in place of the one, with an earlier and less thorough way of following them up, moved 102 barriers by 4 kJ/mol (6%) on average, 13 of them by over 10, and by at most 26. Converging and vibrating the structures again in a triple-zeta basis on every atom moved 21 smaller cases' barriers by 1.2 kJ/mol (1.4%) on average, and by at most 4. The forces leave out the grid's response. Adding it, on a finer grid, moved 34 structures' free energies by 0.3 kJ/mol on average (0.4% of a typical barrier), and by at most 3.", "separate_reactants": {"about": "The zero of every level is the cluster alone at 1 mol/L, and the etchant together with its waters at 1 mol/L, each in the continuum. The etchant's waters are arranged as in a further search, for forms with fewer hydrogen bonds, whose softer vibrations lower the free energy. ", "cluster": {"centre": "Si5", "centre's_charge": 1.55, "centre's_neighbours": [{"atoms": "Si5–O8", "group": "O(Si), which leaves", "length_ang": 1.67, "bond_order": 0.71, "charge": -1.0, "hydrogen_bonds_accepted": 0}, {"atoms": "Si5–C2", "group": "C(C)(C)(C)", "length_ang": 1.896, "bond_order": 0.76, "charge": -0.34, "angle_from_the_leaving_atom": 108}, {"atoms": "Si5–C6", "group": "CH₃", "length_ang": 1.864, "bond_order": 0.84, "charge": -0.9, "angle_from_the_leaving_atom": 106}, {"atoms": "Si5–C7", "group": "CH₃", "length_ang": 1.866, "bond_order": 0.83, "charge": -0.91, "angle_from_the_leaving_atom": 108}], "highest_filled_eV": -9.351, "lowest_empty_eV": 0.947}, "etchant_with_its_waters": {"molecules": "HF₂⁻ + 3 H₂O", "highest_filled_eV": -11.33, "imaginary_modes_counted_as_real_per_cm": ["52i"]}}, "mechanism": "direct: no adduct of the new group was found to lie on the path", "lowest_path_found": [{"point": "the reactants' complex", "molecules": "Si₂C₆H₁₈O + HF₂⁻ + 3 H₂O", "free_energy_at_25_C_kJ_per_mol": {"ωB97M-V": 37.0, "PBE0-D3(BJ)": 32.9, "r²SCAN-D4": 30.9, "LC-ωPBE-D3(BJ)": 38.3, "ωB97M-V in C-PCM": 38.0}, "energy_without_thermal_terms_by_ωB97M-V_kJ_per_mol": -29.7, "centre": "Si5", "centre's_charge": 1.54, "centre's_neighbours": [{"atoms": "Si5–O8", "group": "O(Si), which leaves", "length_ang": 1.685, "bond_order": 0.69, "charge": -0.98, "hydrogen_bonds_accepted": 1}, {"atoms": "Si5–C2", "group": "C(C)(C)(C)", "length_ang": 1.894, "bond_order": 0.77, "charge": -0.33, "angle_from_the_leaving_atom": 108}, {"atoms": "Si5–C6", "group": "CH₃", "length_ang": 1.865, "bond_order": 0.84, "charge": -0.9, "angle_from_the_leaving_atom": 108}, {"atoms": "Si5–C7", "group": "CH₃", "length_ang": 1.861, "bond_order": 0.85, "charge": -0.89, "angle_from_the_leaving_atom": 107}]}, {"point": "saddle 1", "what": "Between the two ends of its descents, Si5–F10 forms, Si5–O8 breaks and H33 moves from F11 to O8.", "unstable_mode_per_cm": "110i", "that_mode_mostly_changes": ["Si5–F10"], "free_energy_at_25_C_kJ_per_mol": {"ωB97M-V": 106.9, "PBE0-D3(BJ)": 117.6, "r²SCAN-D4": 107.9, "LC-ωPBE-D3(BJ)": 117.6, "ωB97M-V in C-PCM": 117.4}, "energy_without_thermal_terms_by_ωB97M-V_kJ_per_mol": 42.2, "centre": "Si5", "centre's_charge": 1.49, "centre's_neighbours": [{"atoms": "Si5–O8", "group": "O(Si), which leaves", "length_ang": 1.812, "bond_order": 0.52, "charge": -0.95, "hydrogen_bonds_accepted": 1}, {"atoms": "Si5–C2", "group": "C(C)(C)(C)", "length_ang": 1.923, "bond_order": 0.78, "charge": -0.31, "angle_from_the_leaving_atom": 101}, {"atoms": "Si5–C6", "group": "CH₃", "length_ang": 1.879, "bond_order": 0.86, "charge": -0.87, "angle_from_the_leaving_atom": 95}, {"atoms": "Si5–C7", "group": "CH₃", "length_ang": 1.873, "bond_order": 0.86, "charge": -0.87, "angle_from_the_leaving_atom": 94}, {"atoms": "Si5–F10", "group": "F", "length_ang": 2.289, "bond_order": 0.18, "charge": -0.67, "hydrogen_bonds_accepted": 2, "angle_from_the_leaving_atom": 173}], "other_changing_bonds": [{"atoms": "O8–H33", "length_ang": 1.41, "bond_order": 0.25}, {"atoms": "F11–H33", "length_ang": 1.016, "bond_order": 0.56}], "other_imaginary_modes_counted_as_real_per_cm": ["38i", "33i"]}, {"point": "the products' complex", "molecules": "SiC₆H₁₅F + SiH₄O + F⁻ + 3 H₂O", "free_energy_at_25_C_kJ_per_mol": {"ωB97M-V": 36.0, "PBE0-D3(BJ)": 38.2, "r²SCAN-D4": 29.3, "LC-ωPBE-D3(BJ)": 45.8, "ωB97M-V in C-PCM": 43.9}, "energy_without_thermal_terms_by_ωB97M-V_kJ_per_mol": -35.5, "centre": "Si5", "centre's_charge": 1.6, "centre's_neighbours": [{"atoms": "Si5–O8", "group": "OH(Si), which leaves", "length_ang": 5.74, "bond_order": 0, "charge": -0.94, "hydrogen_bonds_accepted": 1}, {"atoms": "Si5–C2", "group": "C(C)(C)(C)", "length_ang": 1.886, "bond_order": 0.78, "charge": -0.34}, {"atoms": "Si5–C6", "group": "CH₃", "length_ang": 1.856, "bond_order": 0.86, "charge": -0.91}, {"atoms": "Si5–C7", "group": "CH₃", "length_ang": 1.856, "bond_order": 0.86, "charge": -0.91}, {"atoms": "Si5–F11", "group": "F", "length_ang": 1.669, "bond_order": 0.58, "charge": -0.57, "hydrogen_bonds_accepted": 2}]}], "barrier": {"at_25_C_kJ_per_mol": {"ωB97M-V": 106.9, "PBE0-D3(BJ)": 117.6, "r²SCAN-D4": 107.9, "LC-ωPBE-D3(BJ)": 117.6, "ωB97M-V in C-PCM": 117.4}, "range_over_the_methods_kJ_per_mol": 10.7, "that_range_as_percent_of_ωB97M-V's_barrier": 10, "by_ωB97M-V_it_runs": "from the separate reactants to saddle 1", "its_parts_by_ωB97M-V_kJ_per_mol": {"energy_in_a_vacuum": 12.1, "the_continuum": 30.1, "zero_point_energy": 7.2, "thermal_enthalpy": -0.7, "minus_T_times_entropy": 58.2}, "the_same_rise_by_the_structures'_B3LYP-D4_kJ_per_mol": 123.9}, "rates": [{"celsius": 25, "barrier_by_ωB97M-V_kJ_per_mol": 106.9, "log10_of_the_rate_per_second_with_1_mol_per_L_of_etchant": {"ωB97M-V": -5.9, "PBE0-D3(BJ)": -7.8, "r²SCAN-D4": -6.1, "LC-ωPBE-D3(BJ)": -7.8, "ωB97M-V in C-PCM": -7.8}, "log10_of_the_dilute_rate_constant_from_the_separate_reactants_by_ωB97M-V_L_per_mol_s": -5.9}, {"celsius": 80, "barrier_by_ωB97M-V_kJ_per_mol": 117.8, "log10_of_the_rate_per_second_with_1_mol_per_L_of_etchant": {"ωB97M-V": -4.6, "PBE0-D3(BJ)": -6.1, "r²SCAN-D4": -4.7, "LC-ωPBE-D3(BJ)": -6.1, "ωB97M-V in C-PCM": -6.1}}], "another_path": {"mechanism": "associative: the centre takes a new group, and the bond breaks afterwards", "points": ["the reactants' complex", {"point": "saddle 2", "what": "Between the two ends of its descents, Si5–F10 forms.", "unstable_mode_per_cm": "101i", "that_mode_mostly_changes": ["Si5–F10"], "free_energy_at_25_C_kJ_per_mol": {"ωB97M-V": 108.6, "PBE0-D3(BJ)": 118.5, "r²SCAN-D4": 108.0, "LC-ωPBE-D3(BJ)": 121.2, "ωB97M-V in C-PCM": 111.6}, "energy_without_thermal_terms_by_ωB97M-V_kJ_per_mol": 31.2, "centre": "Si5", "centre's_charge": 1.49, "centre's_neighbours": [{"atoms": "Si5–O8", "group": "O(Si), which leaves", "length_ang": 1.813, "bond_order": 0.51, "charge": -0.96, "hydrogen_bonds_accepted": 1}, {"atoms": "Si5–C2", "group": "C(C)(C)(C)", "length_ang": 1.926, "bond_order": 0.78, "charge": -0.31, "angle_from_the_leaving_atom": 100}, {"atoms": "Si5–C6", "group": "CH₃", "length_ang": 1.881, "bond_order": 0.85, "charge": -0.86, "angle_from_the_leaving_atom": 94}, {"atoms": "Si5–C7", "group": "CH₃", "length_ang": 1.88, "bond_order": 0.85, "charge": -0.88, "angle_from_the_leaving_atom": 96}, {"atoms": "Si5–F10", "group": "F", "length_ang": 2.209, "bond_order": 0.2, "charge": -0.65, "hydrogen_bonds_accepted": 2, "angle_from_the_leaving_atom": 172}], "other_imaginary_modes_counted_as_real_per_cm": ["27i"]}, {"point": "intermediate 1", "what": "an adduct", "molecules": "Si₂C₆H₁₈OF⁻ + HF + 3 H₂O", "free_energy_at_25_C_kJ_per_mol": {"ωB97M-V": 101.0, "PBE0-D3(BJ)": 111.6, "r²SCAN-D4": 100.8, "LC-ωPBE-D3(BJ)": 114.0, "ωB97M-V in C-PCM": 103.7}, "energy_without_thermal_terms_by_ωB97M-V_kJ_per_mol": 25.5, "centre": "Si5", "centre's_charge": 1.49, "centre's_neighbours": [{"atoms": "Si5–O8", "group": "O(Si), which leaves", "length_ang": 1.881, "bond_order": 0.45, "charge": -0.96, "hydrogen_bonds_accepted": 1}, {"atoms": "Si5–C2", "group": "C(C)(C)(C)", "length_ang": 1.931, "bond_order": 0.78, "charge": -0.31, "angle_from_the_leaving_atom": 97}, {"atoms": "Si5–C6", "group": "CH₃", "length_ang": 1.889, "bond_order": 0.84, "charge": -0.86, "angle_from_the_leaving_atom": 90}, {"atoms": "Si5–C7", "group": "CH₃", "length_ang": 1.887, "bond_order": 0.84, "charge": -0.88, "angle_from_the_leaving_atom": 92}, {"atoms": "Si5–F10", "group": "F", "length_ang": 1.97, "bond_order": 0.31, "charge": -0.62, "hydrogen_bonds_accepted": 2, "angle_from_the_leaving_atom": 173}], "imaginary_modes_counted_as_real_per_cm": ["24i"]}, {"point": "saddle 3", "what": "Between the two ends of its descents, Si5–O8 breaks and H33 moves from F11 to O8.", "unstable_mode_per_cm": "120i", "that_mode_mostly_changes": ["Si5–O8", "F11–H33", "O8–H33"], "free_energy_at_25_C_kJ_per_mol": {"ωB97M-V": 104.9, "PBE0-D3(BJ)": 115.3, "r²SCAN-D4": 104.1, "LC-ωPBE-D3(BJ)": 117.9, "ωB97M-V in C-PCM": 108.3}, "energy_without_thermal_terms_by_ωB97M-V_kJ_per_mol": 33.3, "centre": "Si5", "centre's_charge": 1.52, "centre's_neighbours": [{"atoms": "Si5–O8", "group": "OH(Si), which leaves", "length_ang": 2.274, "bond_order": 0.22, "charge": -0.94, "hydrogen_bonds_accepted": 0}, {"atoms": "Si5–C2", "group": "C(C)(C)(C)", "length_ang": 1.921, "bond_order": 0.78, "charge": -0.32, "angle_from_the_leaving_atom": 93}, {"atoms": "Si5–C6", "group": "CH₃", "length_ang": 1.876, "bond_order": 0.86, "charge": -0.87, "angle_from_the_leaving_atom": 81}, {"atoms": "Si5–C7", "group": "CH₃", "length_ang": 1.876, "bond_order": 0.85, "charge": -0.88, "angle_from_the_leaving_atom": 84}, {"atoms": "Si5–F10", "group": "F", "length_ang": 1.77, "bond_order": 0.45, "charge": -0.59, "hydrogen_bonds_accepted": 2, "angle_from_the_leaving_atom": 171}], "other_changing_bonds": [{"atoms": "O8–H33", "length_ang": 1.159, "bond_order": 0.47}, {"atoms": "F11–H33", "length_ang": 1.193, "bond_order": 0.36}]}, "the products' complex"], "barrier_at_25_C_kJ_per_mol": {"ωB97M-V": 108.6, "PBE0-D3(BJ)": 118.5, "r²SCAN-D4": 108.0, "LC-ωPBE-D3(BJ)": 121.2, "ωB97M-V in C-PCM": 111.6}}, "net_reaction": {"about": "That bond's reaction with the neutral reagent, between separate molecules in the continuum with no explicit water, each at 1 mol/L but for water, which is pure. Against eight measured equilibria, ωB97M-V's net reactions are 28 kJ/mol (109%) too favourable for the four in which HF replaces a borate's OH, and 6 (47%) off on average for the rest. Against the NBS tables (Wagman et al., J. Phys. Chem. Ref. Data 11, Suppl. 2, 1982), ωB97M-V in SMD hydrates a lone HF 14 kJ/mol (43%) too weakly, and a water 4 kJ/mol (16%) too strongly, which by itself makes the side with HF too high.", "smiles": "CC(C)(C)[Si](C)(C)O[SiH3] + F >> CC(C)(C)[Si](C)(C)F + O[SiH3]", "free_energy_at_25_C_kJ_per_mol": {"ωB97M-V": -36.7, "PBE0-D3(BJ)": -34.2, "r²SCAN-D4": -39.7, "LC-ωPBE-D3(BJ)": -32.7, "CCSD(T)": -34.8, "ωB97M-V in C-PCM": -33.5}, "energy_without_thermal_terms_by_ωB97M-V_kJ_per_mol": -28.0}, "starts_in_the_search": 9834, "series": ["Si(CH₃)₂R–OSiH₃, in which what changes is the group R on the centre", "Si(C(CH₃)₃)(CH₃)₂–OSiH₃ with each etchant"], "structures_ang": {"the separate cluster": ["C 1.562 0.671 -1.296", "C 0.723 -0.469 -0.688", "C 1.554 -1.193 0.389", "C 0.338 -1.471 -1.793", "Si -0.854 0.246 0.084", "C -1.933 1.071 -1.192", "C -1.810 -1.057 1.018", "O -0.410 1.438 1.165", "Si 0.315 1.786 2.587", "H 1.009 1.217 -2.077", "H 1.873 1.401 -0.532", "H 2.480 0.265 -1.761", "H 1.006 -2.042 0.830", "H 2.486 -1.592 -0.051", "H 1.847 -0.519 1.211", "H -0.228 -0.988 -2.606", "H -0.276 -2.300 -1.402", "H 1.246 -1.915 -2.241", "H -2.323 0.333 -1.911", "H -1.379 1.838 -1.755", "H -2.795 1.558 -0.705", "H -2.095 -1.886 0.350", "H -1.218 -1.476 1.847", "H -2.733 -0.627 1.439", "H -0.334 2.983 3.178", "H 0.195 0.650 3.537", "H 1.756 2.078 2.376"], "the reactants' complex": ["C 2.855 0.605 1.191", "C 1.803 -0.473 0.862", "C 0.784 -0.563 2.013", "C 2.502 -1.835 0.694", "Si 0.921 0.001 -0.746", "C 2.122 0.182 -2.161", "C -0.107 1.539 -0.553", "O -0.147 -1.245 -1.131", "Si -0.128 -2.734 -1.835", "F -3.726 1.329 -1.930", "F -3.477 3.325 -0.850", "O -2.859 -0.715 -0.468", "O -2.831 0.172 2.106", "O -2.978 2.963 1.810", "H 3.365 0.362 2.141", "H 3.628 0.676 0.410", "H 2.399 1.602 1.308", "H 0.303 0.409 2.209", "H 1.286 -0.878 2.946", "H -0.010 -1.298 1.801", "H 1.779 -2.649 0.517", "H 3.058 -2.094 1.613", "H 3.222 -1.833 -0.140", "H 2.754 -0.711 -2.284", "H 2.785 1.046 -1.991", "H 1.579 0.353 -3.105", "H 0.537 2.398 -0.307", "H -0.636 1.769 -1.492", "H -0.856 1.436 0.246", "H 1.190 -2.999 -2.459", "H -1.187 -2.783 -2.872", "H -0.404 -3.771 -0.811", "H -3.599 2.346 -1.386", "H -1.917 -0.841 -0.702", "H -3.166 0.038 -1.030", "H -1.949 -0.047 2.442", "H -2.832 -0.167 1.172", "H -3.151 3.095 0.852", "H -2.916 1.987 1.918"], "saddle 1": ["C 0.132 -0.537 -2.277", "C 0.256 -0.963 -0.799", "C -0.570 -2.249 -0.604", "C 1.744 -1.256 -0.527", "Si -0.391 0.399 0.395", "C -2.026 0.090 1.268", "C 0.868 1.594 1.099", "O -1.060 1.595 -0.790", "Si -2.579 1.827 -1.402", "F 0.369 -0.925 2.101", "F 0.505 3.094 -1.882", "O 0.999 -3.363 2.665", "O -0.174 0.265 4.329", "O 3.047 2.076 -2.371", "H 0.697 0.380 -2.495", "H -0.913 -0.371 -2.579", "H 0.535 -1.337 -2.923", "H -0.511 -2.624 0.427", "H -1.634 -2.087 -0.844", "H -0.200 -3.045 -1.276", "H 2.114 -2.020 -1.235", "H 1.909 -1.626 0.493", "H 2.366 -0.356 -0.662", "H -1.977 -0.749 1.971", "H -2.827 -0.129 0.543", "H -2.325 0.994 1.825", "H 1.582 1.113 1.777", "H 1.430 2.073 0.282", "H 0.346 2.395 1.648", "H -3.193 0.547 -1.830", "H -3.465 2.472 -0.403", "H -2.446 2.721 -2.578", "H -0.126 2.450 -1.412", "H 0.749 -2.429 2.409", "H 0.894 -3.873 1.849", "H 0.054 -0.187 3.467", "H 0.679 0.514 4.712", "H 2.997 1.126 -2.189", "H 2.144 2.401 -2.185"], "the products' complex": ["C 0.277 1.283 0.162", "C 0.019 1.137 -1.351", "C 0.924 2.118 -2.126", "C -1.459 1.453 -1.654", "Si 0.431 -0.619 -1.902", "C -0.021 -0.968 -3.668", "C 2.168 -1.132 -1.501", "O -0.170 0.017 3.772", "Si -0.869 1.506 3.782", "F -1.426 -1.999 3.034", "F -0.544 -1.620 -0.988", "O 0.434 -2.921 1.424", "O 2.148 -0.972 2.530", "O -2.775 -1.209 0.909", "H -0.336 0.583 0.750", "H 0.024 2.306 0.491", "H 1.332 1.103 0.418", "H 0.700 3.156 -1.822", "H 0.768 2.051 -3.215", "H 1.993 1.938 -1.924", "H -2.142 0.766 -1.131", "H -1.679 1.394 -2.732", "H -1.701 2.478 -1.321", "H 0.189 -2.020 -3.920", "H -1.086 -0.767 -3.862", "H 0.575 -0.331 -4.342", "H 2.883 -0.539 -2.094", "H 2.324 -2.195 -1.745", "H 2.400 -0.982 -0.435", "H -1.978 1.592 2.797", "H -1.417 1.833 5.126", "H 0.172 2.508 3.447", "H -0.717 -0.803 3.496", "H -0.287 -2.626 2.043", "H 0.149 -2.591 0.555", "H 1.662 -1.690 2.068", "H 1.428 -0.499 2.999", "H -2.290 -1.504 1.722", "H -2.103 -1.235 0.209"], "saddle 2": ["C -1.320 -1.332 2.214", "C -0.302 -0.330 1.632", "C -0.737 1.092 2.036", "C 1.063 -0.649 2.273", "Si -0.211 -0.449 -0.288", "C -0.752 1.020 -1.332", "C 0.950 -1.760 -0.972", "O -1.735 -1.380 -0.602", "Si -2.065 -2.931 -1.043", "F 1.632 0.766 -0.201", "F -3.798 -0.117 -0.162", "O 1.907 3.274 0.363", "O 2.638 0.927 -2.589", "O 2.491 3.729 -2.351", "H -1.308 -1.269 3.317", "H -2.348 -1.129 1.884", "H -1.078 -2.371 1.942", "H -0.021 1.854 1.695", "H -0.812 1.172 3.136", "H -1.725 1.350 1.620", "H 0.979 -0.606 3.374", "H 1.840 0.059 1.959", "H 1.405 -1.664 2.011", "H -0.392 1.977 -0.932", "H -0.331 0.907 -2.345", "H -1.846 1.066 -1.433", "H 2.003 -1.540 -0.761", "H 0.720 -2.746 -0.536", "H 0.828 -1.845 -2.064", "H -1.562 -3.223 -2.409", "H -3.540 -3.092 -1.033", "H -1.472 -3.917 -0.106", "H -2.951 -0.616 -0.331", "H 1.053 3.617 0.665", "H 1.749 2.300 0.196", "H 1.975 0.552 -3.187", "H 2.246 0.819 -1.676", "H 2.267 3.710 -1.393", "H 2.559 2.774 -2.572"], "intermediate 1": ["C -1.246 -1.370 2.201", "C -0.289 -0.305 1.628", "C -0.819 1.089 2.019", "C 1.083 -0.529 2.297", "Si -0.136 -0.399 -0.294", "C -0.785 1.008 -1.375", "C 0.925 -1.800 -0.979", "O -1.729 -1.353 -0.594", "Si -2.077 -2.890 -1.049", "F 1.518 0.669 -0.226", "F -3.757 -0.112 -0.094", "O 1.943 3.194 0.421", "O 2.637 0.930 -2.619", "O 2.602 3.730 -2.263", "H -1.244 -1.312 3.304", "H -2.282 -1.231 1.865", "H -0.937 -2.390 1.925", "H -0.151 1.894 1.678", "H -0.907 1.174 3.118", "H -1.818 1.281 1.593", "H 0.968 -0.522 3.397", "H 1.809 0.248 2.028", "H 1.516 -1.505 2.020", "H -0.349 1.981 -1.111", "H -0.503 0.795 -2.422", "H -1.880 1.090 -1.345", "H 1.997 -1.634 -0.812", "H 0.662 -2.763 -0.510", "H 0.764 -1.910 -2.065", "H -1.588 -3.186 -2.421", "H -3.555 -3.045 -1.040", "H -1.501 -3.905 -0.129", "H -2.899 -0.614 -0.293", "H 1.116 3.587 0.737", "H 1.720 2.246 0.237", "H 1.979 0.611 -3.254", "H 2.221 0.785 -1.734", "H 2.359 3.680 -1.313", "H 2.634 2.783 -2.524"], "saddle 3": ["C -1.111 -1.975 -1.189", "C -0.996 -0.592 -0.524", "C -2.172 -0.410 0.458", "C -1.114 0.464 -1.648", "Si 0.643 -0.284 0.427", "C 0.658 -0.371 2.302", "C 2.218 -0.300 -0.593", "O 1.050 -2.509 0.663", "Si 2.078 -3.521 -0.107", "F 0.513 1.482 0.431", "F -0.517 -3.574 2.056", "O 1.240 3.417 -1.445", "O -1.282 3.260 1.417", "O -0.942 5.029 -0.665", "H -1.152 -2.790 -0.456", "H -0.269 -2.175 -1.869", "H -2.038 -2.015 -1.789", "H -2.161 -1.173 1.252", "H -2.156 0.579 0.943", "H -3.135 -0.499 -0.077", "H -1.177 1.489 -1.257", "H -2.028 0.274 -2.239", "H -0.259 0.420 -2.343", "H 1.698 -0.462 2.657", "H 0.229 0.544 2.739", "H 0.102 -1.237 2.682", "H 2.139 -0.997 -1.441", "H 3.082 -0.606 0.017", "H 2.429 0.698 -1.004", "H 1.928 -3.471 -1.586", "H 3.498 -3.207 0.206", "H 1.815 -4.921 0.327", "H 0.268 -3.022 1.347", "H 0.517 4.048 -1.238", "H 1.067 2.670 -0.840", "H -0.684 2.544 1.111", "H -2.160 2.852 1.448", "H -0.689 5.887 -0.292", "H -1.131 4.455 0.118"]}, "run_times": ["search by a learned potential (OrbMol-v2) plus a model of solvation (39 atoms): 1,022 s on 32 vCPUs (AMD EPYC).", "convergence of saddles, with the descents to their ends, by B3LYP-D4 in C-PCM water, in PySCF, 3 runs (39 atoms): 1,175 to 1,463 s each on 16 vCPUs (AMD EPYC, Intel Xeon).", "relaxation of the lowest candidates by B3LYP-D4 in C-PCM water, in PySCF, 4 runs (39 atoms): 85 to 1,547 s each on 16 vCPUs (AMD EPYC, Intel Xeon).", "vibrations by B3LYP-D4 in C-PCM water, in PySCF, 6 runs (39 atoms): 1,371 to 2,126 s each on 32 vCPUs (AMD EPYC, Intel Xeon).", "search by a learned potential (OrbMol-v2) plus a model of solvation, 3 runs (12 to 27 atoms): 37 to 463 s each on 16 vCPUs (AMD EPYC, Intel Xeon).", "relaxation of the lowest candidates by B3LYP-D4 in C-PCM water, in PySCF (27 atoms): 249 s on 8 vCPUs (AMD EPYC).", "vibrations by B3LYP-D4 in C-PCM water, in PySCF, 2 runs (23 to 27 atoms): 352 to 743 s each on 16 vCPUs (AMD EPYC).", "relaxation of the lowest candidates by B3LYP-D4 in C-PCM water, in PySCF, 4 runs (2 to 23 atoms): 12 to 105 s each on 4 vCPUs (AMD EPYC).", "vibrations by B3LYP-D4 in C-PCM water, in PySCF, 3 runs (2 to 12 atoms): 7 to 189 s each on 4 vCPUs (AMD EPYC).", "search by a learned potential (OrbMol-v2) plus a model of solvation, 2 runs (2 to 6 atoms): 11 to 18 s each on 4 vCPUs (AMD EPYC).", "def2-TZVPD single points in PySCF, in four functionals in SMD water, and in ωB97M-V also in C-PCM and a vacuum, 6 runs (39 atoms): 1,119 to 1,435 s each on 8 vCPUs (AMD EPYC, Intel Xeon).", "def2-TZVPD single points in PySCF, in four functionals in SMD water, and in ωB97M-V also in C-PCM and a vacuum, 5 runs (2 to 27 atoms): 11 to 646 s each on 4 vCPUs (AMD EPYC, Intel Xeon)."]}